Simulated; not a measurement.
{"formula": "CaCoPtGe2", "space_group": "I-4m2", "property": "relaxed structure and formation energy", "method": {"name": "r²SCAN", "program": "dft", "known_error": "On magnetic metals in our tests, it missed measured formation enthalpies by 0.08 eV per atom and volumes by 2% on average. Its competing phases and elements may have used any of our builds. Put on one zero, their energies agreed within 0.13 meV per atom in nine of ten, but about one magnetic run in fifty ended in another state."}, "notes": ["A learned potential took the relaxation's first steps, and DFT finished it. No distortion of lower symmetry was looked for, except any that an order of spins or orbitals brings, so the crystal may be unstable against one.", "The values with spin–orbit coupling rest on a further run, with no atom moved and the spins started along c. All the others leave it out.", "The hull is built from a list of measured and predicted phases of these elements, in the same method. Most of those were relaxed by a learned potential and then loosely by DFT, which in a few left the potential's cell as it was.", "In our tests the cohesive energies of 22 transition metals missed by 0.4 eV per atom on average, and a compound carries its elements' errors in proportion.", "The states at the Fermi level are averaged over about 0.1 eV.", "Our list of phases has no other structure of this formula, so none was compared.", "r²SCAN puts the magnetic metals Cr, Fe and Co too low in energy beside many of their compounds, so one that has been made can seem unstable, most of all where that element is among its competing phases. In our tests, the formation energies of CoSb, Co₂P, Zr₂Co, HfCo₂, FeGe, FeSi and Cr₃Si lay about 0.1 to 0.2 eV per atom above measured ones, but those of Pt's alloys with Cr or Fe (CrPt₃, FePt, FePt₃ and Fe₃Pt) lay about as far below.", "r²SCAN can give a metal moments that are too large, or that the real one lacks, and can choose the wrong order."], "structure": {"cell": {"a": 4.152, "c": 10.251}, "sites": [["Ca", "2a", 0, 0, 0], ["Co", "2c", 0, 0.5, 0.25], ["Pt", "2d", 0, 0.5, 0.75], ["Ge", "4e", 0, 0, 0.3742]], "relaxed_in": "r²SCAN", "before_relaxation": {"source": "a calculated one from the Alexandria database", "space_group": "I-4m2", "cell": {"a": 4.153, "c": 10.387}, "sites": [["Ca", "2a", 0, 0, 0], ["Co", "2c", 0, 0.5, 0.25], ["Pt", "2d", 0, 0.5, 0.75], ["Ge", "4e", 0, 0, 0.3752]]}}, "values": {"formation_energy_eV_per_atom": -0.622, "energy_above_hull_meV_per_atom": 7, "cohesive_energy_eV_per_atom": 4.67, "band_gap_eV": 0.0, "states_at_fermi_level_per_eV_per_atom": 0.34, "unenhanced_sommerfeld_coefficient_mJ_per_K2_per_mol_of_atoms": 0.81, "density_g_per_cm3": 8.26, "volume_Å3_per_atom": 17.67, "magnetic_order": "antiferromagnetic", "kind_of_order_is_decided_in_this_method": true, "net_moment_μB_per_formula_unit": 0.0, "formation_energy_with_spin_orbit_eV_per_atom": -0.614, "band_gap_with_spin_orbit_eV": 0.0, "states_at_fermi_level_with_spin_orbit_per_eV_per_atom": 0.35, "dimensions_of_bonding": 3, "is_polar": false, "nearest_neighbours_Å": {"Co–Ge": 2.44, "Pt–Ge": 2.44, "Ca–Ge": 3.21}, "neighbours": {"Ca": "8 Ge at 3.21 Å, 4 Co at 3.30 Å and 4 Pt at 3.30 Å [2 more Ge at 3.84 Å]", "Co": "4 Ge at 2.44 Å, 4 Pt at 2.94 Å and 4 Ca at 3.30 Å", "Pt": "4 Ge at 2.44 Å, 4 Co at 2.94 Å and 4 Ca at 3.30 Å", "Ge": "2 Co at 2.44 Å, 2 Pt at 2.44 Å, 1 Ge at 2.58 Å and 4 Ca at 3.21 Å [1 more Ca at 3.84 Å]"}, "lowest_mixture_of_other_formulas": [{"formula": "CaPtGe2", "space_group": "Immm", "share_of_atoms": 0.8, "formation_energy_eV_per_atom": -0.787, "structure_is_from": "the Materials Project"}, {"formula": "Co", "share_of_atoms": 0.2}], "energy_above_that_mixture_meV_per_atom": 7}, "notes_on_the_results": {"notes": ["The formation energy is relative to fcc Ca, ferromagnetic fcc Co (lower in r²SCAN than its usual form), fcc Pt and diamond Ge."]}, "run_times": {"relaxation_and_ground_state": ["The learned potential PET-OMat, first guess at the structure, which DFT may not use (5 atoms): 10 s on 4 vCPUs (AMD EPYC).", "r²SCAN single point, 6 runs: from 8 s (5 atoms, 512 k-points, light settings) to 50 s (10 atoms, 256 k-points, spin-polarised, light settings) on 4 vCPUs (AMD EPYC), summing to 2.4 min.", "r²SCAN single point, 2 runs (10 atoms, spin-polarised): 20 s (256 k-points, light settings) and 21 s (560 k-points) on 16 vCPUs (AMD EPYC).", "r²SCAN relaxation, 3 runs (spin-polarised): from 12 s (5 atoms, 512 k-points, 6 steps) to 20 s (10 atoms, 240 k-points, 5 steps) on 16 vCPUs (AMD EPYC), summing to 49 s.", "r²SCAN single point with band energies (10 atoms, 560 k-points, bands at 207 k-points, spin-polarised): 51 s on 16 vCPUs (AMD EPYC).", "r²SCAN single point with density of states (10 atoms, 5×5×5 k-mesh, 10×10×10 k-mesh for the density of states, spin-polarised): 29 s on 16 vCPUs (AMD EPYC).", "r²SCAN+SOC single point with density of states (10 atoms, 5×5×5 k-mesh, 10×10×10 k-mesh for the density of states): 61 s on 16 vCPUs (AMD EPYC).", "Together these used 72 vCPU-minutes."]}}